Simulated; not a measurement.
{"formula": "Y3Ag3HfSe8", "space_group": "R-3m", "property": "spin–orbit splittings at the band edges", "method": {"name": "r²SCAN with spin–orbit coupling", "program": "dft", "known_error": "In our tests on 11 semiconductors with no atom heavier than tellurium, r²SCAN's split-off energies were typically 5% under the measured ones (in Carrier and Wei, arXiv:cond-mat/0403409), while its gaps are usually too narrow, and its spin splittings have had only one test against measurement (Sakano et al., arXiv:1205.3005)."}, "notes": ["The bands, and so the gap, were made self-consistent with spin–orbit coupling, with no atom moved.", "The crystal has an inversion, which with time reversal keeps every level twofold, so no band's spins are split.", "Coordinates of k are in the reciprocal axes of the conventional cell.", "The remaining notes are on the crystal's structure and ground state.", "r²SCAN+rVV10 puts Cu's and Ag's filled d levels too high, so such a compound's gap is typically 0.6 to 1.1 eV too narrow, and can close.", "With spin–orbit coupling a gap in r²SCAN+rVV10 is usually too narrow, so it needn't be nearer the real one than the gap without."], "values": {"r²SCAN_gap_without_the_coupling_eV": 1.55, "r²SCAN_gap_with_the_coupling_eV": 1.42, "valence_top_at": "zone-boundary point k = (0, 0, 1.5)", "conduction_bottom_at": "Γ", "valence_spin_splitting_meV": 0, "valence_spin_splitting_coefficient_α_eV_Å": 0, "conduction_spin_splitting_meV": 0, "conduction_spin_splitting_coefficient_α_eV_Å": 0}, "structure": {"cell": {"a": 8.133, "c": 19.52}, "sites": [["Ag", "9d", 0.5, 0, 0.5], ["Y", "9e", 0.5, 0, 0], ["Hf", "3a", 0, 0, 0], ["Se", "6c", 0, 0, 0.2508], ["Se", "18h", 0.1583, 0.8417, 0.0787]], "relaxed_in": "r²SCAN+rVV10", "starting_structure": "a calculated one from the Alexandria database"}, "ground_state": {"method": "r²SCAN+rVV10", "program": "dft", "energy_above_hull_meV_per_atom": 50, "magnetic_order": "none"}, "notes_on_the_results": {"notes": ["Without the coupling, neither edge is a threefold level that lies clear of the other bands, so no split-off energy is given."]}, "run_times": {"this_property": ["r²SCAN single point, 2 runs (15 atoms): 8 s (3×3×3 k-mesh) and 14 s (5×5×5 k-mesh) on 4 vCPUs (AMD EPYC).", "r²SCAN single point with band energies, 2 runs (15 atoms, 3×3×3 k-mesh): 18 s (bands at 35 k-points) and 25 s (bands at 30 k-points) on 4 vCPUs (AMD EPYC).", "r²SCAN+SOC single point with band energies (15 atoms, 3×3×3 k-mesh, with a search for the band edges over many further k-points): 14 s on 16 vCPUs (AMD EPYC).", "Together these used 8.1 vCPU-minutes."]}}